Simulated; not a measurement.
{"series": "on several surfaces: MoCl₅ dissociates at its bond to Cl", "what_changes": "the surface", "about": "These values are gathered from the members' own records, and the series may have further members that aren't given here. A pair of members is compared in the methods that have both. The methods disagree on it if two put it in opposite orders, each by more than any stated margin, and it's otherwise too close to tell if one is within that margin. Signs are counted likewise. A percentage is null where the mean size is within the margin. Agreement between methods doesn't show that they're right.", "quantities": [{"quantity": "the barrier from the lowest earlier minimum on the surface to the saddle, in eV"}, {"quantity": "the largest rise on the whole way from the reactants to the products, any desorption included, in eV"}, {"quantity": "the saddle's energy from the gas, in eV", "methods_and_checks": [{"for": ["bare Ag(111)", "bare Al(111)", "bare Au(111)", "bare Cu(100)", "bare Cu(110)", "bare Cu(111)", "bare Ir(111)", "bare Mo(110)", "bare Nb(110)", "bare Pt(111)", "bare Re(0001)", "bare Rh(111)", "bare Ru(0001)", "bare Ta(110)", "bare TiN(100)", "bare W(110)", "bare cubic TaN(100), distorted"], "about": "Plane-wave PAW DFT on slabs in the DFT code, with no zero-point terms. A learned potential proposed the structures, r²SCAN+rVV10 converged them, and any other method is a single point on those. This sort of step missed our check against measurements. Against 10 barriers from the gas to the dissociation of H₂, CH₄ and NH₃ on elemental metals, derived from experiments, r²SCAN+rVV10 was off by 0.34 eV on average (55% of their mean size), and too low in 9. Of 24 differences over 0.3 eV between those cases, r²SCAN+rVV10 had the right sign in 24, and was off by 0.26 eV (35%) on average. Most of the references are for a rigid face, where ours relaxes. That of H₂ on Ru is on the way in from the gas, where ours is a later saddle. No precursor was checked. RPBE has no dispersion term, so can put a state that dispersion binds, as it does a large adsorbed molecule, far too high. The methods' agreement is therefore also counted without it."}, {"for": ["bare Co(0001)", "bare Ni(111)", "bare Pd(111)", "bare Ti(0001)"], "about": "Plane-wave PAW DFT on slabs in the DFT code, with no zero-point terms. A learned potential proposed the structures, r²SCAN+rVV10 converged them, and any other method is a single point on those. This sort of step missed our check against measurements. Against 10 barriers from the gas to the dissociation of H₂, CH₄ and NH₃ on elemental metals, derived from experiments, r²SCAN+rVV10 was off by 0.34 eV on average (55% of their mean size), and too low in 9. Of 24 differences over 0.3 eV between those cases, r²SCAN+rVV10 had the right sign in 24, and was off by 0.26 eV (35%) on average. Most of the references are for a rigid face, where ours relaxes. That of H₂ on Ru is on the way in from the gas, where ours is a later saddle. No precursor was checked. The methods' agreement is therefore also counted without them."}, {"for": ["bare Si(100), with buckled dimers (p(2×2))", "bare monoclinic HfO₂(-111)", "bare α-Al₂O₃(0001)"], "about": "Plane-wave PAW DFT on slabs in the DFT code, with no zero-point terms. A learned potential proposed the structures, r²SCAN+rVV10 converged them, and any other method is a single point on those. This sort of step missed our check against measurements. Against 2 measured activation energies of water's and methanol's sticking on Si(001), with zero-point terms added, r²SCAN+rVV10 was off by 0.45 eV on average (123% of their mean size), and too low in each. On the same structures the error was 0.27 eV (74%) in HSE06-D3(BJ), 0.33 eV (92%) in rev-vdW-DF2, 0.15 eV (40%) in RPBE. An apparent activation energy of sticking is only a rough measure of the saddle's energy from the gas. No precursor was checked. RPBE has no dispersion term, so can put a state that dispersion binds, as it does a large adsorbed molecule, far too high. The methods' agreement is therefore also counted without it."}], "members": [{"member": "bare Ag(111)", "r²SCAN+rVV10": -2.72, "rev-vdW-DF2": -1.58, "RPBE": -0.07}, {"member": "bare Al(111)", "r²SCAN+rVV10": -3.64, "rev-vdW-DF2": -3.39, "RPBE": -2.05}, {"member": "bare Au(111)", "r²SCAN+rVV10": -1.54, "rev-vdW-DF2": -0.69, "RPBE": 1.12}, {"member": "bare Co(0001)", "note": "Its own record lists a doubt. Its path starts with one bond already parted, for which no saddle was located. Its saddle is very loose, or another motion's. The program warned of one of its states in rev-vdW-DF2 and RPBE.", "r²SCAN+rVV10": -4.69, "rev-vdW-DF2": -4.04, "RPBE": -1.86}, {"member": "bare Cu(100)", "note": "Its own record lists a doubt. Its saddle is very loose, or another motion's.", "r²SCAN+rVV10": -4.2, "rev-vdW-DF2": -2.96, "RPBE": -1.3}, {"member": "bare Cu(110)", "r²SCAN+rVV10": -4.92, "rev-vdW-DF2": -3.62, "RPBE": -1.88}, {"member": "bare Cu(111)", "r²SCAN+rVV10": -3.57, "rev-vdW-DF2": -2.39, "RPBE": -0.62}, {"member": "bare Ir(111)", "r²SCAN+rVV10": -4.04, "rev-vdW-DF2": -3.32, "RPBE": -1.11}, {"member": "bare Mo(110)", "note": "A path with no barrier was found."}, {"member": "bare Nb(110)", "note": "A path with no barrier was found."}, {"member": "bare Ni(111)", "r²SCAN+rVV10": -4.74, "rev-vdW-DF2": -3.62, "RPBE": -1.54}, {"member": "bare Pd(111)", "note": "Its own record lists a doubt.", "r²SCAN+rVV10": -3.78, "rev-vdW-DF2": -3.13, "RPBE": -0.82}, {"member": "bare Pt(111)", "note": "Its own record lists a doubt.", "r²SCAN+rVV10": -3.11, "rev-vdW-DF2": -2.36, "RPBE": -0.34}, {"member": "bare Re(0001)", "note": "A path with no barrier was found."}, {"member": "bare Rh(111)", "note": "Its own record lists a doubt.", "r²SCAN+rVV10": -4.93, "rev-vdW-DF2": -4.17, "RPBE": -1.95}, {"member": "bare Ru(0001)", "note": "Its own record lists a doubt.", "r²SCAN+rVV10": -5.81, "rev-vdW-DF2": -5.07, "RPBE": -2.88}, {"member": "bare Si(100), with buckled dimers (p(2×2))", "note": "No path was found."}, {"member": "bare Ta(110)", "note": "A path with no barrier was found."}, {"member": "bare Ti(0001)", "note": "Its own record lists a doubt. The program warned of one of its states in rev-vdW-DF2.", "r²SCAN+rVV10": -8.75, "rev-vdW-DF2": -8.85, "RPBE": -6.46}, {"member": "bare TiN(100)", "note": "Its own record lists a doubt. The program warned of one of its states in rev-vdW-DF2 and RPBE.", "r²SCAN+rVV10": -5.63, "rev-vdW-DF2": -4.83, "RPBE": -2.97}, {"member": "bare W(110)", "note": "A path with no barrier was found."}, {"member": "bare cubic TaN(100), distorted", "note": "Its own record lists a doubt. ", "r²SCAN+rVV10": -7.24, "rev-vdW-DF2": -6.26, "RPBE": -4.08}, {"member": "bare monoclinic HfO₂(-111)", "note": "Its own record lists a doubt.", "r²SCAN+rVV10": -3.28, "HSE06-D3(BJ)": -3.65, "rev-vdW-DF2": -2.7, "RPBE": -1.02, "ωB97M-V": -3.54}, {"member": "bare α-Al₂O₃(0001)", "note": "Only a part of the step has a saddle."}], "agreement": {"margin": 0.03, "all methods but RPBE": {"on_each_member's_sign": {"agree": 17, "disagree": 0}, "on_each_pair's_order": {"agree": 125, "disagree": 8, "too_close_to_tell": 3}}, "all methods": {"on_each_member's_sign": {"agree": 16, "disagree": 1}, "on_each_pair's_order": {"agree": 119, "disagree": 14, "too_close_to_tell": 3}}, "rev-vdW-DF2 against r²SCAN+rVV10": {"on_each_member's_sign": {"agree": 17, "disagree": 0}, "on_each_pair's_order": {"agree": 125, "disagree": 8, "too_close_to_tell": 3}, "mean_difference": 0.801, "mean_absolute_difference_as_percent_of_the_mean_size": 18.0, "mean_absolute_difference_in_changes_between_members_as_percent_of_their_mean_size": 21.0}, "RPBE against r²SCAN+rVV10": {"on_each_member's_sign": {"agree": 16, "disagree": 1}, "on_each_pair's_order": {"agree": 123, "disagree": 11, "too_close_to_tell": 2}, "mean_difference": 2.75, "mean_absolute_difference_as_percent_of_the_mean_size": 61.1, "mean_absolute_difference_in_changes_between_members_as_percent_of_their_mean_size": 21.5}}}, {"quantity": "the adsorption energy, in eV", "methods_and_checks": [{"for": ["bare Ag(111)", "bare Al(111)", "bare Au(111)", "bare Cu(100)", "bare Cu(110)", "bare Cu(111)", "bare Ir(111)", "bare Nb(110)", "bare Pt(111)", "bare Re(0001)", "bare Rh(111)", "bare Ru(0001)", "bare Ta(110)", "bare TiN(100)", "bare W(110)", "bare cubic TaN(100), distorted"], "about": "Plane-wave PAW DFT on slabs in the DFT code, with no zero-point terms. A learned potential proposed the structures, r²SCAN+rVV10 converged them, and any other method is a single point on those. This sort of step missed our check against measurements. Against 10 barriers from the gas to the dissociation of H₂, CH₄ and NH₃ on elemental metals, derived from experiments, r²SCAN+rVV10 was off by 0.34 eV on average (55% of their mean size), and too low in 9. Of 24 differences over 0.3 eV between those cases, r²SCAN+rVV10 had the right sign in 24, and was off by 0.26 eV (35%) on average. Most of the references are for a rigid face, where ours relaxes. That of H₂ on Ru is on the way in from the gas, where ours is a later saddle. No precursor was checked. RPBE has no dispersion term, so can put a state that dispersion binds, as it does a large adsorbed molecule, far too high. The methods' agreement is therefore also counted without it."}, {"for": ["bare Ni(111)", "bare Pd(111)", "bare Ti(0001)"], "about": "Plane-wave PAW DFT on slabs in the DFT code, with no zero-point terms. A learned potential proposed the structures, r²SCAN+rVV10 converged them, and any other method is a single point on those. This sort of step missed our check against measurements. Against 10 barriers from the gas to the dissociation of H₂, CH₄ and NH₃ on elemental metals, derived from experiments, r²SCAN+rVV10 was off by 0.34 eV on average (55% of their mean size), and too low in 9. Of 24 differences over 0.3 eV between those cases, r²SCAN+rVV10 had the right sign in 24, and was off by 0.26 eV (35%) on average. Most of the references are for a rigid face, where ours relaxes. That of H₂ on Ru is on the way in from the gas, where ours is a later saddle. No precursor was checked. The methods' agreement is therefore also counted without them."}, {"for": ["bare Si(100), with buckled dimers (p(2×2))", "bare monoclinic HfO₂(-111)", "bare α-Al₂O₃(0001)"], "about": "Plane-wave PAW DFT on slabs in the DFT code, with no zero-point terms. A learned potential proposed the structures, r²SCAN+rVV10 converged them, and any other method is a single point on those. This sort of step missed our check against measurements. Against 2 measured activation energies of water's and methanol's sticking on Si(001), with zero-point terms added, r²SCAN+rVV10 was off by 0.45 eV on average (123% of their mean size), and too low in each. On the same structures the error was 0.27 eV (74%) in HSE06-D3(BJ), 0.33 eV (92%) in rev-vdW-DF2, 0.15 eV (40%) in RPBE. An apparent activation energy of sticking is only a rough measure of the saddle's energy from the gas. No precursor was checked. RPBE has no dispersion term, so can put a state that dispersion binds, as it does a large adsorbed molecule, far too high. The methods' agreement is therefore also counted without it."}], "members": [{"member": "bare Ag(111)", "r²SCAN+rVV10": -3.13, "rev-vdW-DF2": -1.96, "RPBE": -0.37}, {"member": "bare Al(111)", "r²SCAN+rVV10": -3.82, "rev-vdW-DF2": -3.45, "RPBE": -2.08}, {"member": "bare Au(111)", "r²SCAN+rVV10": -1.91, "rev-vdW-DF2": -1.08, "RPBE": 0.75}, {"member": "bare Cu(100)", "note": "Its own record lists a doubt.", "r²SCAN+rVV10": -4.45, "rev-vdW-DF2": -3.17, "RPBE": -1.5}, {"member": "bare Cu(110)", "r²SCAN+rVV10": -5.22, "rev-vdW-DF2": -3.83, "RPBE": -2.18}, {"member": "bare Cu(111)", "r²SCAN+rVV10": -3.83, "rev-vdW-DF2": -2.62, "RPBE": -0.82}, {"member": "bare Ir(111)", "r²SCAN+rVV10": -4.16, "rev-vdW-DF2": -3.47, "RPBE": -1.26}, {"member": "bare Nb(110)", "note": "Its own record lists a doubt.", "r²SCAN+rVV10": -8.9, "rev-vdW-DF2": -7.99, "RPBE": -5.81}, {"member": "bare Ni(111)", "r²SCAN+rVV10": -4.82, "rev-vdW-DF2": -3.74, "RPBE": -1.63}, {"member": "bare Pd(111)", "note": "Its own record lists a doubt.", "r²SCAN+rVV10": -3.91, "rev-vdW-DF2": -3.24, "RPBE": -0.94}, {"member": "bare Pt(111)", "note": "Its own record lists a doubt.", "r²SCAN+rVV10": -3.28, "rev-vdW-DF2": -2.52, "RPBE": -0.42}, {"member": "bare Re(0001)", "r²SCAN+rVV10": -5.58, "rev-vdW-DF2": -4.91, "RPBE": -2.83}, {"member": "bare Rh(111)", "note": "Its own record lists a doubt.", "r²SCAN+rVV10": -5.09, "rev-vdW-DF2": -4.32, "RPBE": -2.07}, {"member": "bare Ru(0001)", "note": "Its own record lists a doubt.", "r²SCAN+rVV10": -5.96, "rev-vdW-DF2": -5.23, "RPBE": -3.0}, {"member": "bare Si(100), with buckled dimers (p(2×2))", "note": "Its own record lists a doubt. In its adsorbed state the surface is already a radical, so the gas has begun to react.", "r²SCAN+rVV10": -4.56, "HSE06-D3(BJ)": -5.22, "rev-vdW-DF2": -3.51, "RPBE": -2.3}, {"member": "bare Ta(110)", "note": "Its own record lists a doubt.", "r²SCAN+rVV10": -8.87, "rev-vdW-DF2": -7.77, "RPBE": -5.58}, {"member": "bare Ti(0001)", "note": "Its own record lists a doubt. The program warned of one of its states in rev-vdW-DF2.", "r²SCAN+rVV10": -8.86, "rev-vdW-DF2": -8.93, "RPBE": -6.52}, {"member": "bare TiN(100)", "note": "Its own record lists a doubt. The program warned of one of its states in rev-vdW-DF2 and RPBE.", "r²SCAN+rVV10": -6.57, "rev-vdW-DF2": -5.7, "RPBE": -3.86}, {"member": "bare W(110)", "r²SCAN+rVV10": -6.79, "rev-vdW-DF2": -6.19, "RPBE": -4.14}, {"member": "bare cubic TaN(100), distorted", "note": "Its own record lists a doubt. ", "r²SCAN+rVV10": -7.97, "rev-vdW-DF2": -7.12, "RPBE": -5.04}, {"member": "bare monoclinic HfO₂(-111)", "note": "Its own record lists a doubt.", "r²SCAN+rVV10": -3.59, "HSE06-D3(BJ)": -3.81, "rev-vdW-DF2": -3.02, "RPBE": -1.28, "ωB97M-V": -3.83}, {"member": "bare α-Al₂O₃(0001)", "note": "Its own record lists a doubt. In its adsorbed state a bond of the surface's own has already changed.", "r²SCAN+rVV10": -3.12, "HSE06-D3(BJ)": -3.32, "rev-vdW-DF2": -2.9, "RPBE": -1.97, "ωB97M-V": -3.2}], "agreement": {"margin": 0.03, "all methods but RPBE": {"on_each_member's_sign": {"agree": 22, "disagree": 0}, "on_each_pair's_order": {"agree": 217, "disagree": 9, "too_close_to_tell": 5}}, "all methods": {"on_each_member's_sign": {"agree": 21, "disagree": 1}, "on_each_pair's_order": {"agree": 205, "disagree": 20, "too_close_to_tell": 6}}, "rev-vdW-DF2 against r²SCAN+rVV10": {"on_each_member's_sign": {"agree": 22, "disagree": 0}, "on_each_pair's_order": {"agree": 217, "disagree": 9, "too_close_to_tell": 5}, "mean_difference": 0.805, "mean_absolute_difference_as_percent_of_the_mean_size": 15.6, "mean_absolute_difference_in_changes_between_members_as_percent_of_their_mean_size": 17.1}, "HSE06-D3(BJ) against r²SCAN+rVV10": {"on_each_member's_sign": {"agree": 3, "disagree": 0}, "on_each_pair's_order": {"agree": 3, "disagree": 0}, "mean_difference": -0.36, "mean_absolute_difference_as_percent_of_the_mean_size": 9.6, "mean_absolute_difference_in_changes_between_members_as_percent_of_their_mean_size": 31.9}, "ωB97M-V against r²SCAN+rVV10": {"on_each_member's_sign": {"agree": 2, "disagree": 0}, "on_each_pair's_order": {"agree": 1, "disagree": 0}, "mean_difference": -0.16, "mean_absolute_difference_as_percent_of_the_mean_size": 4.8, "mean_absolute_difference_in_changes_between_members_as_percent_of_their_mean_size": 34.0}, "RPBE against r²SCAN+rVV10": {"on_each_member's_sign": {"agree": 21, "disagree": 1}, "on_each_pair's_order": {"agree": 208, "disagree": 17, "too_close_to_tell": 6}, "mean_difference": 2.71, "mean_absolute_difference_as_percent_of_the_mean_size": 52.1, "mean_absolute_difference_in_changes_between_members_as_percent_of_their_mean_size": 21.8}}}, {"quantity": "the reaction energy, in eV", "methods_and_checks": [{"for": ["bare Ag(111)", "bare Al(111)", "bare Au(111)", "bare Cu(100)", "bare Cu(110)", "bare Cu(111)", "bare Ir(111)", "bare Mo(110)", "bare Nb(110)", "bare Pt(111)", "bare Re(0001)", "bare Rh(111)", "bare Ru(0001)", "bare Ta(110)", "bare TiN(100)", "bare W(110)", "bare cubic TaN(100), distorted"], "about": "Plane-wave PAW DFT on slabs in the DFT code, with no zero-point terms. A learned potential proposed the structures, r²SCAN+rVV10 converged them, and any other method is a single point on those. This sort of step missed our check against measurements. Against 10 barriers from the gas to the dissociation of H₂, CH₄ and NH₃ on elemental metals, derived from experiments, r²SCAN+rVV10 was off by 0.34 eV on average (55% of their mean size), and too low in 9. Of 24 differences over 0.3 eV between those cases, r²SCAN+rVV10 had the right sign in 24, and was off by 0.26 eV (35%) on average. Most of the references are for a rigid face, where ours relaxes. That of H₂ on Ru is on the way in from the gas, where ours is a later saddle. No precursor was checked. RPBE has no dispersion term, so can put a state that dispersion binds, as it does a large adsorbed molecule, far too high. The methods' agreement is therefore also counted without it."}, {"for": ["bare Co(0001)", "bare Ni(111)", "bare Pd(111)", "bare Ti(0001)"], "about": "Plane-wave PAW DFT on slabs in the DFT code, with no zero-point terms. A learned potential proposed the structures, r²SCAN+rVV10 converged them, and any other method is a single point on those. This sort of step missed our check against measurements. Against 10 barriers from the gas to the dissociation of H₂, CH₄ and NH₃ on elemental metals, derived from experiments, r²SCAN+rVV10 was off by 0.34 eV on average (55% of their mean size), and too low in 9. Of 24 differences over 0.3 eV between those cases, r²SCAN+rVV10 had the right sign in 24, and was off by 0.26 eV (35%) on average. Most of the references are for a rigid face, where ours relaxes. That of H₂ on Ru is on the way in from the gas, where ours is a later saddle. No precursor was checked. The methods' agreement is therefore also counted without them."}, {"for": ["bare Si(100), with buckled dimers (p(2×2))", "bare monoclinic HfO₂(-111)", "bare α-Al₂O₃(0001)"], "about": "Plane-wave PAW DFT on slabs in the DFT code, with no zero-point terms. A learned potential proposed the structures, r²SCAN+rVV10 converged them, and any other method is a single point on those. This sort of step missed our check against measurements. Against 2 measured activation energies of water's and methanol's sticking on Si(001), with zero-point terms added, r²SCAN+rVV10 was off by 0.45 eV on average (123% of their mean size), and too low in each. On the same structures the error was 0.27 eV (74%) in HSE06-D3(BJ), 0.33 eV (92%) in rev-vdW-DF2, 0.15 eV (40%) in RPBE. An apparent activation energy of sticking is only a rough measure of the saddle's energy from the gas. No precursor was checked. RPBE has no dispersion term, so can put a state that dispersion binds, as it does a large adsorbed molecule, far too high. The methods' agreement is therefore also counted without it."}], "members": [{"member": "bare Ag(111)", "r²SCAN+rVV10": -3.27, "rev-vdW-DF2": -1.86, "RPBE": -0.12}, {"member": "bare Al(111)", "r²SCAN+rVV10": -4.26, "rev-vdW-DF2": -4.17, "RPBE": -2.68}, {"member": "bare Au(111)", "r²SCAN+rVV10": -1.68, "rev-vdW-DF2": -0.82, "RPBE": 1.05}, {"member": "bare Co(0001)", "note": "Its own record lists a doubt.", "r²SCAN+rVV10": -5.34, "rev-vdW-DF2": -4.66, "RPBE": -2.27}, {"member": "bare Cu(100)", "note": "Its own record lists a doubt.", "r²SCAN+rVV10": -4.91, "rev-vdW-DF2": -3.44, "RPBE": -1.61}, {"member": "bare Cu(110)", "r²SCAN+rVV10": -5.97, "rev-vdW-DF2": -4.46, "RPBE": -2.6}, {"member": "bare Cu(111)", "r²SCAN+rVV10": -4.22, "rev-vdW-DF2": -2.87, "RPBE": -0.84}, {"member": "bare Ir(111)", "r²SCAN+rVV10": -4.46, "rev-vdW-DF2": -3.65, "RPBE": -1.45}, {"member": "bare Mo(110)", "note": "Its own record lists a doubt.", "r²SCAN+rVV10": -8.3, "rev-vdW-DF2": -7.68, "RPBE": -5.35}, {"member": "bare Nb(110)", "note": "Its own record lists a doubt.", "r²SCAN+rVV10": -10.1, "rev-vdW-DF2": -9.06, "RPBE": -6.69}, {"member": "bare Ni(111)", "r²SCAN+rVV10": -5.46, "rev-vdW-DF2": -4.08, "RPBE": -1.77}, {"member": "bare Pd(111)", "note": "Its own record lists a doubt.", "r²SCAN+rVV10": -4.14, "rev-vdW-DF2": -3.47, "RPBE": -0.99}, {"member": "bare Pt(111)", "note": "Its own record lists a doubt.", "r²SCAN+rVV10": -3.42, "rev-vdW-DF2": -2.58, "RPBE": -0.41}, {"member": "bare Re(0001)", "r²SCAN+rVV10": -6.51, "rev-vdW-DF2": -5.7, "RPBE": -3.39}, {"member": "bare Rh(111)", "note": "Its own record lists a doubt. In RPBE another of its products lies lower.", "r²SCAN+rVV10": -5.44, "rev-vdW-DF2": -4.58, "RPBE": -2.07}, {"member": "bare Ru(0001)", "note": "Its own record lists a doubt.", "r²SCAN+rVV10": -6.79, "rev-vdW-DF2": -5.9, "RPBE": -3.45}, {"member": "bare Si(100), with buckled dimers (p(2×2))", "note": "Other bonds changed too, so its value isn't this step's."}, {"member": "bare Ta(110)", "note": "Its own record lists a doubt.", "r²SCAN+rVV10": -9.95, "rev-vdW-DF2": -8.72, "RPBE": -6.32}, {"member": "bare Ti(0001)", "note": "Its own record lists a doubt. The program warned of one of its states in rev-vdW-DF2.", "r²SCAN+rVV10": -10.76, "rev-vdW-DF2": -10.77, "RPBE": -8.12}, {"member": "bare TiN(100)", "note": "Its own record lists a doubt.", "r²SCAN+rVV10": -6.79, "rev-vdW-DF2": -5.97, "RPBE": -3.97}, {"member": "bare W(110)", "r²SCAN+rVV10": -7.8, "rev-vdW-DF2": -7.11, "RPBE": -4.77}, {"member": "bare cubic TaN(100), distorted", "note": "Its own record lists a doubt. ", "r²SCAN+rVV10": -8.64, "rev-vdW-DF2": -7.77, "RPBE": -5.52}, {"member": "bare monoclinic HfO₂(-111)", "note": "Its own record says why its value may be off, so it's left out here."}, {"member": "bare α-Al₂O₃(0001)", "note": "Its own record lists a doubt.", "r²SCAN+rVV10": -3.68, "HSE06-D3(BJ)": -3.87, "rev-vdW-DF2": -3.34, "RPBE": -1.71}], "agreement": {"margin": 0.03, "all methods but RPBE": {"on_each_member's_sign": {"agree": 22, "disagree": 0}, "on_each_pair's_order": {"agree": 218, "disagree": 10, "too_close_to_tell": 3}}, "all methods": {"on_each_member's_sign": {"agree": 21, "disagree": 1}, "on_each_pair's_order": {"agree": 212, "disagree": 16, "too_close_to_tell": 3}}, "rev-vdW-DF2 against r²SCAN+rVV10": {"on_each_member's_sign": {"agree": 22, "disagree": 0}, "on_each_pair's_order": {"agree": 218, "disagree": 10, "too_close_to_tell": 3}, "mean_difference": 0.874, "mean_absolute_difference_as_percent_of_the_mean_size": 14.6, "mean_absolute_difference_in_changes_between_members_as_percent_of_their_mean_size": 16.5}, "RPBE against r²SCAN+rVV10": {"on_each_member's_sign": {"agree": 21, "disagree": 1}, "on_each_pair's_order": {"agree": 216, "disagree": 13, "too_close_to_tell": 2}, "mean_difference": 3.04, "mean_absolute_difference_as_percent_of_the_mean_size": 50.7, "mean_absolute_difference_in_changes_between_members_as_percent_of_their_mean_size": 17.9}}}]}